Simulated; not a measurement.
{"title": "HCl breaking the Si–N back bond (to *N) of (*N)₂(*NH)SiCl, on β-Si₃N₄(0001) with 6.0 Cl and 6.0 NH per nm²", "sort": "cleavage of a back bond", "process": "chemical etching, by neutral molecules or atoms in a vacuum, with no ions, light or solvent", "equation": "(*N)₂(*NH)SiCl + HCl(g) → (*N)(*NH)SiCl₂ + *NH", "notation": "A star marks an atom that is bound to the rest of the solid, a dot a dangling bond, and (g) one molecule or atom in the gas.", "surface": "β-Si₃N₄(0001) with 6.0 Cl and 6.0 NH per nm².", "molecules": ["HCl, hydrogen chloride"], "series": [{"series": "A molecule breaks one of a surface atom's bonds (the proton's relay: none; the surface: β-Si₃N₄(0001) with 6.0 Cl and 6.0 NH per nm²; the site: 1; the bond: to *N (a back bond); the atom's end groups: Cl; the atom's bonds to the solid: 3)", "what_changes": "the etchant", "here": "HCl"}, {"series": "A molecule breaks one of a surface atom's bonds (the etchant: HCl; the surface: β-Si₃N₄(0001) with 6.0 Cl and 6.0 NH per nm²; the site: 1; the bond: to *N (a back bond); the atom's end groups: Cl; the atom's bonds to the solid: 3)", "what_changes": "the proton's relay", "here": "none"}, {"series": "A molecule breaks one of a surface atom's bonds (the etchant: HCl; the proton's relay: none; the surface: β-Si₃N₄(0001) with 6.0 Cl and 6.0 NH per nm²; the site: 1; the atom's end groups: Cl; the atom's bonds to the solid: 3; the kind of bond: one to the solid)", "what_changes": "the bond", "here": "to *N (a back bond)"}, {"series": "A molecule breaks one of a surface atom's bonds (the etchant: HCl; the proton's relay: none; the atom's end groups: Cl; the atom's bonds to the solid: 3; the kind of bond: one to the solid)", "what_changes": "the surface and its site, and where an atom has unlike bonds the one that breaks", "here": "β-Si₃N₄(0001) with 6.0 Cl and 6.0 NH per nm²; site 1; (*N)₂(*NH)SiCl; bond to *N (a back bond)"}, {"series": "A molecule breaks one of a surface atom's bonds (the etchant: HCl; the proton's relay: none; the surface: β-Si₃N₄(0001) with 6.0 Cl and 6.0 NH per nm²; the site: 1; the atom's end groups at first: Cl; the kind of bond: one to the solid; the earlier steps' gas: HCl)", "what_changes": "the number of earlier steps on that atom, and where an atom has unlike bonds the one that breaks", "here": "0, (*N)₂(*NH)SiCl, bond to *N (a back bond)"}, {"series": "A molecule breaks one of a surface atom's bonds (the etchant: HX; the proton's relay: none; the surface: β-Si₃N₄(0001) with 6.0 X and 6.0 NH per nm²; the site: 1; the bond: to *N (a back bond); the atom's end groups: X; the atom's bonds to the solid: 3)", "what_changes": "the halogen X", "here": "Cl"}], "method": {"slab": "The slab was cut from the bulk crystal, with five atomic planes. Its lowest layers are held at the bulk's places, and their cut bonds are capped with H. Its top was annealed with the learned potential PET-MAD-S 1.6, and r²SCAN+rVV10 then chose among several forms. For this record DFT relaxed all but the 60 held atoms of the slab's 141 (Si₄₅N₆₀H₂₇Cl₉), in a periodic cell of 13.16 by 13.16 Å at 120° (1.50 nm²) that is 25 Å high. The cell's sides and the held atoms' places were set beforehand, with our DFT code, another plane-wave PAW code.", "dft": "Plane-wave PAW DFT in VASP 6.6.1, with a cutoff of 500 eV, the Γ point alone, Gaussian smearing of 0.01 eV and a dipole correction. Each gas is one molecule in a box, at the same cutoff. The PAW datasets are VASP's Cl_h, H_GW, N_GW_new and Si, whose projectors are applied in real space on slabs. Structures were converged on r²SCAN+rVV10's own forces, to 0.03 eV/Å unless a doubt says otherwise, by our optimiser, in which a learned potential only chooses the next point. Each energy is then a single point from a fresh start, with its total moment held at a whole number. Where a closed shell on a slab had orbitals that polarise easily, or a narrow gap, a start with opposed moments was tried too, and a triplet if that won, if the gap was narrow or, in r²SCAN+rVV10, if one atom had filled and empty levels close together. A molecule with a small gap was tried at other total moments. Other methods began from r²SCAN+rVV10's moments, and on a slab kept an open shell's total. The lowest state is given, and that search can miss a lower one. The values in HSE06-D3(BJ), rev-vdW-DF2 and RPBE are such single points on r²SCAN+rVV10's structures, and not those methods' own minima or saddles. RPBE has no dispersion term, so can put a state that dispersion binds, as it does a large adsorbed molecule, far too high. Short launches in RPBE start each run, seed its spins, and print the charges of r²SCAN+rVV10's orbitals, which they then hold still. Their energies and forces, of which VASP can warn, aren't used. HSE06's exact exchange is on VASP's coarser grid (PRECFOCK = Fast), which by an estimate puts about 1% of such cases off by 0.02 to 0.05 eV, or over 10% of a small value.", "search": "Paths were searched with the potential PET-MAD (PET-MAD-S 1.6, learned from r²SCAN without spin), with D3(BJ) added. From 2 choices of reacting atoms it relaxed 96 poses with the bonds half made, tried to climb from 5 of them to saddles, and drove the bonds from 26 other starts, and found 3 paths, repeats included. 4 of the lowest paths were then tried in DFT. The record gives one that runs downhill from the gas if there is one, and otherwise the lowest, preferring those without side reactions. Each saddle has a negative curvature in DFT, and was followed down on both sides. A lower path, or another reaction altogether, may exist. Any barrier between the gas and the path's start wasn't searched for in DFT. Beside those counts, a second search from 22 new starts, with another learned potential, offered DFT two further paths. The path that is given came from it. The lowest product was also sought by a second search, from new starts.", "clusters": "A value “on a cluster” is the slab's in HSE06-D3(BJ), plus the named method's less HSE06-D3(BJ)'s on H16Cl2N4Si5, which is cut from each structure around the reacting atoms, with H on its 13 cut bonds. A gas is its own cluster. Those runs are PySCF's, all-electron and scalar-relativistic (X2C), with density fitting and no counterpoise correction. The functionals are in x2c-TZVPPall with added diffuse functions, and the VV10 and rVV10 terms are evaluated on densities that were converged without them. Whatever the cluster leaves out, such as most of a molecule's binding by dispersion, stays the hybrid's. As a test of the cut, the change from r²SCAN+rVV10 to HSE06-D3(BJ) in the reaction energy differs by 0.04 eV between cluster and slab, or 2% of that value. In six steps of deposition, ωB97M-V's values on a cluster lay a mean 0.07 eV (6%) from its values on the whole slab in our DFT code, mostly binding more, and 0.19 eV (25%) for one adsorption.", "zero_point_terms": "They are harmonic, from the vibrations of 10 atoms at and around the reacting bonds, with all the others held. DFT's are from central differences of 0.03 Å, which soften the turning of an X–H, so that a free H₂'s or HF's reads up to about 200i cm⁻¹. "}, "known_errors": ["Where 17 saddles from the same search were set against experiments, mostly for small molecules on silicon and metals, r²SCAN+rVV10's energy from the gas was off by 0.38 eV on average (70% of their mean size), and too low in 16. Against seven measured activation energies of eliminations from silanes, halodisilanes and germanes in the gas, r²SCAN+rVV10 with zero-point terms was off by 0.18 eV on average (8%), and missed our mark on the changes between like reactions (0.28 eV off, or about 100% of their mean size). On those molecules ωB97M-V (7%) and CCSD(T) (5%) met our marks. The highest step of one atom's removal didn't predict the measured activation energies of eight whole etches of Si and SiO₂, and missed our mark. Three of those, all by halogens or their atoms, had a stage for which no path to a stable product was found, and the other five were off by 0.8 eV on average (about 80%). These checks, and any counts of repeated searches, are from calculations in our DFT code, another code. The quickest 26 of 28 steps that were searched afresh in both codes had the same sort of outcome, though in one a search found only a part of the path. Their r²SCAN+rVV10 barriers and other energies differed by a mean 0.018 eV (under 2%), and by at most 0.05 eV but for two reaction energies (0.13 and 0.28 eV), whose searches probably found different products. The other 2 weren't compared.", "In a random 44 steps with a whole barrier, a harder search from another seed moved that by a mean 0.04 eV (3%), and lowered no highest saddle by over 0.05 eV, but in two it found only a barrier 0.3 or 0.5 eV (5 or 48%) higher. Of eight with a partial or stray path, it lowered one by 1.05 eV (75% of those barriers' mean). Of 11 with no barrier, it gave a saddle in one. ", "Energies are electronic ones, extrapolated to no smearing, with no zero-point, thermal or entropy terms and no spin–orbit coupling. They hold for this slab and coverage, and the slab's size wasn't varied for this case."], "doubts": ["Some of these results are doubtful; see the notes after them."], "reacting_bonds": {"mechanism_searched": "The reacting Si atom gains Cl, and the N atom from which it parts gains H.", "site_and_mechanism": "directly", "bonds_to_form": ["Si85–Cl142", "N94–H143"], "bonds_to_break": ["Cl142–H143", "Si85–N94"]}, "outcome": "One saddle was found on the path. The path's end is barely a minimum, and would hardly last.", "values": [{"quantity": "barrier, for a later part of the step", "definition": "The energy of the saddle less that of the adsorbed complex. The path itself starts 2.19 eV above the latter, and no barrier between those two was calculated.", "eV": {"r²SCAN+rVV10": 2.74, "HSE06-D3(BJ)": 2.72, "rev-vdW-DF2": 2.59, "RPBE": 3.31, "ωB97M-V on a cluster": 2.76}, "agreement": "The slab's 3 methods with dispersion span 0.15 eV, or 5% of r²SCAN+rVV10's value.", "zero_point_term_to_add_eV": {"r²SCAN+rVV10": 0.1}}, {"quantity": "saddle's energy from the gas, for a later part of the step", "definition": "The energy of the saddle less that of the reactants apart. It's negative where the saddle lies below the gas's level.", "eV": {"r²SCAN+rVV10": 2.57, "HSE06-D3(BJ)": 2.53, "rev-vdW-DF2": 2.43, "RPBE": 3.34, "ωB97M-V on a cluster": 2.61}, "agreement": "The slab's 3 methods with dispersion agree on the sign, and span 0.14 eV, or 5% of r²SCAN+rVV10's value. RPBE, without dispersion, has the same sign as r²SCAN+rVV10.", "zero_point_term_to_add_eV": {"r²SCAN+rVV10": 0.12}}, {"quantity": "reverse barrier, for a part of the step", "definition": "The energy of the saddle less that of the path's end.", "eV": {"r²SCAN+rVV10": 0.01, "HSE06-D3(BJ)": 0.01, "rev-vdW-DF2": 0.02, "RPBE": 0.01, "ωB97M-V on a cluster": 0.02}, "agreement": "The slab's 3 methods with dispersion span 0.01 eV.", "zero_point_term_to_add_eV": {"r²SCAN+rVV10": -0.02}}, {"quantity": "adsorption energy", "definition": "The energy of the adsorbed complex less that of the reactants apart. It's negative where the gas binds, before it reacts. Only places near the reacting sites were searched.", "eV": {"r²SCAN+rVV10": -0.16, "HSE06-D3(BJ)": -0.18, "rev-vdW-DF2": -0.16, "RPBE": 0.03, "ωB97M-V on a cluster": -0.15}, "agreement": "The slab's 3 methods with dispersion agree on the sign, and span 0.02 eV, or 12% of r²SCAN+rVV10's value.", "zero_point_term_to_add_eV": {"r²SCAN+rVV10": 0.02}}, {"quantity": "reaction energy", "definition": "The energy of the path's end less that of the reactants apart. It's negative where the step releases energy. The product is the minimum in which this path ends, and may not be the lowest.", "eV": {"r²SCAN+rVV10": 2.56, "HSE06-D3(BJ)": 2.52, "rev-vdW-DF2": 2.41, "RPBE": 3.32, "ωB97M-V on a cluster": 2.59}, "agreement": "The slab's 3 methods with dispersion agree on the sign, and span 0.15 eV, or 6% of r²SCAN+rVV10's value. RPBE, without dispersion, has the same sign as r²SCAN+rVV10.", "zero_point_term_to_add_eV": {"r²SCAN+rVV10": 0.14}}, {"quantity": "reaction energy to the lowest product found", "definition": "The same equation's energy, to the lowest product of a separate search over sites and conformers, which a learned potential proposed and DFT relaxed. No path to that product was calculated. This case's series take this value. Its route or site: directly. In it N79 is bonded to H143, Si43 and Si67; Si85 is bonded to N99, N94, Cl133 and Cl142; Cl142 is bonded to Si85; H143 is bonded to N79.", "eV": {"r²SCAN+rVV10": 0.95, "HSE06-D3(BJ)": 1.01, "rev-vdW-DF2": 0.93, "RPBE": 1.39}, "agreement": "The slab's 3 methods with dispersion agree on the sign, and span 0.08 eV, or 8% of r²SCAN+rVV10's value. RPBE, without dispersion, has the same sign as r²SCAN+rVV10."}], "notes": ["No rate is given, since the barrier or the vibrations that were calculated don't support one."], "states": {"about": "All of these are r²SCAN+rVV10's, unless a key names another method. An atom's number is its place in the cell, and a bonded neighbour is any atom within about 1.3 times the sum of the covalent radii, which at a saddle can be a mere contact. Energies count from the surface before the step, with any arriving gas far away. An imaginary wavenumber is from DFT's curvature along a direction that the optimiser's model gave, so its size is roughly a lower limit. Stiff vibrations are the harmonic ones above 1300 cm⁻¹, of the atoms around the reacting bonds alone. A slab's gap and edges are those of the whole thin slab at its k-points, surface states and underside included, so they aren't the material's own. Where a molecule has no bound empty level, its LUMO is a state of its box. The dipole is the whole cell's, and is positive where its positive end is on top. Bader's charges are from VASP's smooth valence density, in basins that critic2 found, and in tests lay up to 0.23 e from those of our DFT code (about 6% of Si's, and 10% of H's). ", "in_order": [{"state": "the surface before the step", "is": "a minimum", "lengths_Å": {"Si85–N94": 1.71}, "stiff_vibrations_per_cm": [3522], "bonded_neighbours_Å": {"Si85": "N99 1.69, N94 1.71, N79 1.73, Cl133 2.07", "N94": "Si91 1.71, Si88 1.71, Si85 1.71"}, "bader_charges_e": {"Si85": 3.06, "N94": -2.32}, "gap_eV": {"r²SCAN+rVV10": 4.57, "HSE06-D3(BJ)": 4.97}, "band_edges_from_the_vacuum_eV": {"r²SCAN+rVV10": {"highest_filled": -6.42, "lowest_empty": -1.85}, "HSE06-D3(BJ)": {"highest_filled": -7.06, "lowest_empty": -2.09}}, "dipole_e_Å": -1.08}, {"state": "the arriving gas", "is": "a molecule of HCl", "lengths_Å": {"Cl142–H143": 1.28}, "stiff_vibrations_per_cm": [2979], "bonded_neighbours_Å": {"Cl142": "H143 1.28", "H143": "Cl142 1.28"}, "bader_charges_e": {"Cl142": -0.3, "H143": 0.3}, "homo_lumo_gap_eV": {"r²SCAN+rVV10": 7.79, "HSE06-D3(BJ)": 8.3}}, {"state": "the adsorbed complex", "is": "a minimum off the path, the lowest that was found with the gas whole, which may lie at another site", "energy_eV": -0.16, "lengths_Å": {"Cl142–H143": 1.28, "H143–Cl133": 2.53, "Cl142–Cl137": 3.62}, "stiff_vibrations_per_cm": [2880, 3512], "bonded_neighbours_Å": {"Cl133": "Si85 2.08", "Cl137": "Si89 2.06", "Cl142": "H143 1.28", "H143": "Cl142 1.28"}, "bader_charges_e": {"Cl133": -0.76, "Cl137": -0.76, "Cl142": -0.32, "H143": 0.31, "sum over the atoms from the gas": -0.01}, "gap_eV": {"r²SCAN+rVV10": 4.58, "HSE06-D3(BJ)": 4.98}, "dipole_e_Å": -1.28}, {"state": "the path's start", "is": "a minimum", "energy_eV": 2.03, "lengths_Å": {"Si85–Cl142": 2.14, "N94–H143": 1.03, "Cl142–H143": 3.9, "Si85–N94": 2.0}}, {"state": "the saddle", "is": "a saddle", "energy_eV": 2.57, "lengths_Å": {"Si85–Cl142": 2.13, "N94–H143": 1.0, "Cl142–H143": 3.88, "Si85–N94": 3.23}, "angles_deg": {"H143–Cl142–Si85": 28, "N94–Si85–Cl142": 126, "Cl142–H143–N94": 154, "Si85–N94–H143": 2}, "imaginary_wavenumber_per_cm": 277, "stiff_vibrations_per_cm": [3458, 3712], "bonded_neighbours_Å": {"Si85": "N99 1.75, N79 1.82, N103 2.14, Cl142 2.13, Cl133 2.14", "N94": "H143 1.00, Si91 1.67, Si88 1.68", "Cl142": "Si85 2.13", "H143": "N94 1.00"}, "bader_charges_e": {"Si85": 2.93, "N94": -2.02, "Cl142": -0.75, "H143": 0.47, "sum over the atoms from the gas": -0.28}, "gap_eV": {"r²SCAN+rVV10": 4.5, "HSE06-D3(BJ)": 4.97}, "dipole_e_Å": -1.22, "other_bonds_since_the_reactants": "Si85–N103 formed"}, {"state": "the path's end", "is": "a minimum", "energy_eV": 2.56, "lengths_Å": {"Si85–Cl142": 2.13, "N94–H143": 1.0, "Cl142–H143": 4.07, "Si85–N94": 3.17}, "stiff_vibrations_per_cm": [3460, 3638], "bonded_neighbours_Å": {"Si85": "N99 1.75, N79 1.83, N103 2.16, Cl142 2.13, Cl133 2.13", "N94": "H143 1.00, Si91 1.67, Si88 1.68", "Cl142": "Si85 2.13", "H143": "N94 1.00"}, "bader_charges_e": {"Si85": 2.93, "N94": -2.01, "Cl142": -0.75, "H143": 0.46, "sum over the atoms from the gas": -0.28}, "gap_eV": {"r²SCAN+rVV10": 4.48, "HSE06-D3(BJ)": 4.95}, "dipole_e_Å": -1.23, "other_bonds_since_the_reactants": "Si85–N103 formed"}]}, "structures": {"about": "Positions in Å of the reacting groups and the atoms that hold them, with the vacuum along +z. The minima and saddles are r²SCAN+rVV10's. The slab is periodic in its plane, so two bonded atoms may be printed a cell apart.", "the path's start": "N79 1.92 1.33 11.63; Si85 1.38 1.91 13.20; Si88 3.95 4.02 12.97; Si91 1.08 5.13 12.97; N94 2.19 3.74 13.28; N99 -0.14 2.73 12.89; N103 2.29 -1.20 12.91; Cl133 2.83 1.53 14.88; Cl142 0.31 0.38 14.23; H143 2.21 3.78 14.31", "the saddle": "N79 1.83 1.20 11.60; Si85 1.12 1.00 13.26; Si88 3.95 4.09 12.98; Si91 1.15 5.24 13.01; N94 2.27 4.01 13.08; N99 -0.09 2.22 12.96; N103 1.99 -0.94 13.00; Cl133 2.65 1.48 14.68; Cl142 0.11 0.14 14.93; H143 1.88 3.09 13.13", "the path's end": "N79 1.84 1.21 11.61; Si85 1.12 1.03 13.28; Si88 3.94 4.09 12.97; Si91 1.15 5.23 13.01; N94 2.26 3.98 13.05; N99 -0.10 2.24 12.96; N103 1.99 -0.93 13.00; Cl133 2.65 1.50 14.68; Cl142 0.11 0.16 14.94; H143 1.91 3.09 12.75"}, "notes_on_the_results": {"doubts": ["The crystal's own narrow channels run straight through the slab, to its held back. Its lowest empty level lies at its back.", "The path's start lies 2.19 eV above the adsorbed complex. No path up to it was converged, so a higher saddle may lie there.", "At the path's start Cl142–H143 parted already. No saddle was located for that, and one may lie higher.", "At the saddle none of the step's own bonds is clearly forming or breaking: each is either well beyond a bond's length or little changed by the unstable mode, in which H143 moves most. So it's either a very loose saddle or that of another motion on the way, such as a group's turning. Values that rest on it are this path's, and a better path may lie lower."]}, "run_times": ["search for the lowest product with the learned potential PET-MAD and D3(BJ) (143 atoms): 882 s on 16 vCPUs (AMD EPYC).", "search for the step's paths with the learned potential PET-MAD and D3(BJ) (143 atoms): 11,482 s on 16 vCPUs (AMD EPYC).", "starts for a second search with the learned potential PET-MAD and D3(BJ) (143 atoms): 256 s on 8 vCPUs (AMD EPYC).", "searches for saddles and their ends with a learned potential, and not DFT (143 atoms): 50 s on one shared H100.", "single points on a second search's paths with the learned potential PET-MAD and D3(BJ) (143 atoms): 135 s on 4 vCPUs (AMD EPYC).", "first guesses at the step's saddles with the learned potential PET-MAD and D3(BJ) (143 atoms): 329 s on 16 vCPUs (AMD EPYC).", "relaxations with a learned potential, and not DFT (143 atoms): 51 s on one shared H100.", "checks of the proposed structures with the learned potential PET-MAD and D3(BJ) (143 atoms): 24 s on 8 vCPUs (AMD EPYC).", "single points of a molecule or a capped cluster in HSE06-D3(BJ), ωB97M-V, r²SCAN+rVV10, in a triple-zeta basis, in PySCF, 2 runs (2 to 25 atoms): 6 to 213 s each on 8 vCPUs (AMD EPYC).", "single points of a molecule or a capped cluster in HSE06-D3(BJ), ωB97M-V, r²SCAN+rVV10, in a triple-zeta basis, in PySCF, 3 runs (27 atoms): 199 to 253 s each on 16 vCPUs (AMD EPYC, Intel Xeon)."]}